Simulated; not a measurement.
{"title": "Sn dissolved in IrO₂", "series": ["Guests in IrO₂, between the sites", "Guests in IrO₂, on the Ir site", "Guests in IrO₂, on the O site", "Sn in conducting borides, oxides and phosphides, between the sites", "Sn in conducting borides, oxides and phosphides, on a metal's site", "Sn in conducting borides, oxides and phosphides, on a non-metal's site"], "method": "Plane-wave PAW DFT in our DFT code, in a neutral periodic cell of the ideal crystal, of fixed size, at 0 K, with no zero-point energy or spin–orbit coupling. The learned potential PET-MAD-S 1.6 proposed starting structures, and gives none of the values. r²SCAN relaxed them with quicker settings: a 2×2×2 k-mesh, a smearing of 0.2 eV, coarser grids, larger cores for a host's late metals, and plane waves that fade out around 390 eV. r²SCAN's energies are single points at those structures, on a 5×5×5 mesh (interpolated from a coarser one) with that cutoff at 570 eV and a search for lower electronic and magnetic states, and are extrapolated from a smearing of 0.1 eV to none. PBEsol, RPBE and optB86b-vdW gave single points on the coarse mesh, with spin only where r²SCAN has moments and with those structures stretched to each one's own lattice, and take r²SCAN's correction for the mesh.", "definitions": "A solution energy is that of putting one guest atom in the crystal, and is positive where that costs energy. The guest comes from white (β) Sn. A removed host atom goes to a reservoir at either of two limits. Each is where the host meets that pure element (face-centred cubic Ir; O₂ gas) or, if that comes first, where the other element's vacancies cost nothing. Each method has its own limits, which are named as in r²SCAN. These are outer bounds, which ignore antisites, the host's other compounds and any that the guest would form. A relaxation volume is by how much the defect would swell the crystal at a fixed shape (which the bulk modulus also assumes), from the cell's pressure. The strain energy is roughly what that swelling would take off the solution energy, and hasn't been taken off. A route's highest saddle includes the making of any vacancy, and so is its activation energy in equilibrium, along its easiest direction. Routes and sites that aren't listed aren't compared, and may be lower.", "known_errors": "These solution energies haven't been checked against measurements. Interstitials' barriers in compounds haven't been checked against measurements. In compounds, activation energies were on average 51% off the measured ones, and 9 of 10 were too high. That misses our mark for the values. In tests, a final mesh 1.6 times as dense moved 9 solution energies by 0.03 eV on average (0.9% of their size, and 0.06 eV at most). Cells of twice the size moved 15 solution energies by 0.05 eV on average (1.4% of their size, and 0.19 eV at most). VASP in our DFT code's place moved 9 solution energies by 0.01 eV on average (0.3% of their size, and 0.03 eV at most).", "doubts": ["Some of these results are doubtful; see the notes after them."], "host": {"name": "IrO₂", "structure": "rutile", "space_group": "P4_2/mnm (136)", "r²SCAN lattice constants, Å": [4.488, 4.488, 3.161], "r²SCAN bulk modulus, GPa": 305, "supercell": "144 sites, at least 12.69 Å from their images", "formation energy, eV per atom": {"r²SCAN": -0.95, "PBEsol": -0.88, "RPBE": -0.61, "optB86b-vdW": -0.95}, "r²SCAN mean Bader charges, e": {"Ir": 1.86, "O": -0.93}, "r²SCAN chemical potentials, in eV from the pure elements'": {"Ir-rich": {"Ir": 0.0, "O": -1.43}, "O-rich": {"Ir": -2.86, "O": 0.0}}}, "sites": {"on the Ir site": {"solution energy, eV": {"against pure Ir": {"r²SCAN": -2.22, "PBEsol": -1.9, "RPBE": -1.96, "optB86b-vdW": -1.92}, "Ir-rich": {"r²SCAN": -2.22, "PBEsol": -1.9, "RPBE": -1.96, "optB86b-vdW": -1.92}, "O-rich": {"r²SCAN": -5.08, "PBEsol": -4.55, "RPBE": -3.79, "optB86b-vdW": -4.76}}, "agreement": "r²SCAN, PBEsol, RPBE and optB86b-vdW put its value against pure Ir from -2.22 to -1.90 eV, a spread of 14% of r²SCAN's value.", "in r²SCAN": {"guest's nearest atoms' distances, Å": {"O": [2.01, 2.01, 2.04, 2.04, 2.04, 2.04]}, "guest's Bader charge, e": 2.61, "guest's Bader volume, Å³": 9.7, "guest's moment, μB": 0.0, "relaxation volume, Å³": 4.4, "those distances in the perfect crystal, Å": {"O": [1.96, 1.96, 1.99, 1.99, 1.99, 1.99]}, "guest's distance from the site, Å": 0.0, "largest move of a host atom, Å": 0.05, "strain energy of the fixed cell, eV": 0.01, "atoms around the guest (x y z from it, Å)": "O 1.42 1.42 0.00; O -1.42 -1.42 0.00; O -0.88 0.88 -1.62; O 0.88 -0.88 1.62; O -0.88 0.88 1.62; O 0.88 -0.88 -1.62; Ir 0.00 0.00 -3.18; Ir 0.00 0.00 3.18; O -3.10 1.39 0.00; O 3.10 -1.39 0.00; O 1.39 -3.11 0.00; O -1.39 3.11 0.00"}}, "on the O site": {"solution energy, eV": {"against pure O": {"r²SCAN": 6.27, "PBEsol": 6.63, "RPBE": 5.73, "optB86b-vdW": 6.53}, "Ir-rich": {"r²SCAN": 4.84, "PBEsol": 5.31, "RPBE": 4.82, "optB86b-vdW": 5.11}, "O-rich": {"r²SCAN": 6.27, "PBEsol": 6.63, "RPBE": 5.73, "optB86b-vdW": 6.53}}, "agreement": "r²SCAN, PBEsol, RPBE and optB86b-vdW put its value against pure O from 5.73 to 6.63 eV, a spread of 14% of r²SCAN's value.", "in r²SCAN": {"guest's nearest atoms' distances, Å": {"O": [2.03, 2.29, 2.29, 2.39, 2.39], "Ir": [2.42, 2.54, 2.54]}, "guest's Bader charge, e": 1.77, "guest's Bader volume, Å³": 11.8, "guest's moment, μB": 0.0, "relaxation volume, Å³": 15.4, "those distances in the perfect crystal, Å": {"Ir": [1.96, 1.99, 1.99], "O": [2.43]}, "guest's distance from the site, Å": 1.23, "largest move of a host atom, Å": 0.37, "strain energy of the fixed cell, eV": 0.15, "atoms around the guest (x y z from it, Å)": "O -1.72 1.08 0.00; O -1.18 -1.18 1.57; O -1.18 -1.18 -1.57; O 0.57 1.69 1.58; O 0.57 1.69 -1.58; Ir -0.37 -2.39 0.00; Ir 2.01 0.24 1.54; Ir 2.01 0.24 -1.54; Ir -0.32 2.64 0.00; O 2.88 1.10 0.00; Ir -2.65 0.21 1.61; Ir -2.65 0.21 -1.61; O 1.08 -0.64 3.13; O 1.08 -0.64 -3.13; O 0.56 -2.97 -1.60; O 0.56 -2.97 1.60"}}, "added, as an interstitial": {"solution energy, eV": {"r²SCAN": 4.08, "PBEsol": 4.66, "RPBE": 4.34, "optB86b-vdW": 4.42}, "agreement": "r²SCAN, PBEsol, RPBE and optB86b-vdW put it from 4.08 to 4.66 eV, a spread of 14% of r²SCAN's value.", "in r²SCAN": {"form": "The guest is on a site of Ir, 0.18 Å from its centre. An atom of Ir (2.9 Å from the guest) lies off the sites, 1.97 Å from an atom of O.", "guest's nearest atoms' distances, Å": {"O": [1.96, 1.97, 2.03, 2.06, 2.09, 2.12]}, "guest's Bader charge, e": 2.59, "guest's Bader volume, Å³": 9.6, "guest's moment, μB": 0.0, "relaxation volume, Å³": 18.0, "atoms around the guest (x y z from it, Å)": "O -1.44 -1.32 -0.05; O 0.92 -0.71 1.60; O 0.88 -0.73 -1.68; O -0.89 1.05 1.53; O 1.30 1.62 -0.19; O -1.10 0.82 -1.61; Ir 0.02 2.44 -1.65; Ir -0.01 0.18 3.11; O 1.39 -2.93 -0.06; Ir 0.01 0.14 -3.25; O 3.12 -1.22 -0.07; Ir 2.29 -2.10 1.53; Ir -2.27 -2.13 1.53", "strain energy of the fixed cell, eV": 0.2}}}, "compared": {"Ir-rich": {"lowest of these sites": {"r²SCAN": "Ir site", "PBEsol": "Ir site", "RPBE": "Ir site", "optB86b-vdW": "Ir site"}, "each route's highest saddle over the guest on its lowest site, eV": {"as an interstitial": {"r²SCAN": 7.18, "PBEsol": 7.38, "RPBE": 7.14, "optB86b-vdW": 7.2}, "by Ir vacancies": {"r²SCAN": 8.8, "PBEsol": 7.68, "RPBE": 6.28, "optB86b-vdW": 7.62}}, "lowest of these routes": {"r²SCAN": "as an interstitial", "PBEsol": "as an interstitial", "RPBE": "by Ir vacancies", "optB86b-vdW": "as an interstitial"}}, "O-rich": {"lowest of these sites": {"r²SCAN": "Ir site", "PBEsol": "Ir site", "RPBE": "Ir site", "optB86b-vdW": "Ir site"}, "each route's highest saddle over the guest on its lowest site, eV": {"as an interstitial": {"r²SCAN": 10.04, "PBEsol": 10.03, "RPBE": 8.96, "optB86b-vdW": 10.03}, "by Ir vacancies": {"r²SCAN": 5.95, "PBEsol": 5.02, "RPBE": 4.46, "optB86b-vdW": 4.78}}, "lowest of these routes": {"r²SCAN": "by Ir vacancies", "PBEsol": "by Ir vacancies", "RPBE": "by Ir vacancies", "optB86b-vdW": "by Ir vacancies"}}}, "notes_on_the_results": {"doubts": ["The route by Ir vacancies has doubts, which its own record lists."]}, "run_times": ["r²SCAN relaxation of the perfect supercell, in our DFT code (144 atoms): 59 s on 16 vCPUs (AMD EPYC).", "r²SCAN single points at the full cutoff, on the fine mesh with a search for lower electronic states, and on the coarse mesh, in our DFT code (144 atoms): 539 s on 32 vCPUs (AMD EPYC).", "single points in PBEsol, RPBE, optB86b-vdW, in our DFT code (144 atoms): 159 s on 8 vCPUs (AMD EPYC).", "relaxations of a reference crystal or molecule in each functional, in our DFT code, 8 runs (1 to 6 atoms): 8 to 46 s each on 8 vCPUs (AMD EPYC).", "a search for single sites' forms with the learned potential PET-MAD-S 1.6, which only proposes structures, 2 runs (144 atoms): 115 to 139 s each on 4 vCPUs (Intel Xeon).", "r²SCAN relaxations of one site, in our DFT code, 2 runs (144 atoms): 60 to 78 s each on 8 vCPUs (AMD EPYC).", "r²SCAN single points at the full cutoff, on the fine mesh with a search for lower electronic states, and on the coarse mesh, in our DFT code, 6 runs (144 to 145 atoms): 49 to 82 s each on one H100.", "single points in PBEsol, RPBE, optB86b-vdW, in our DFT code, 3 runs (144 to 145 atoms): 12 to 30 s each on one H100.", "a search for forms and paths with the learned potential PET-MAD-S 1.6, which only proposes structures, 2 runs (145 atoms): 1,656 to 1,764 s each on 8 vCPUs (AMD EPYC).", "a stretch of the search for the lowest path, which is many r²SCAN relaxations and elastic bands, in our DFT code (145 atoms): 517 s on one H100."]}